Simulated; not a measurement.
{"formula": "SeO2", "space_group": "P4_12_12", "property": "second-order optical susceptibility", "method": {"name": "the symmetry of the structure as r²SCAN relaxed it, within 0.03 Å", "program": "dft", "known_error": "It is exact for that structure, but the relaxation can lose a weak distortion, and can't find one that the starting structure's symmetry forbids."}, "notes": ["It is zero at low frequency, since the point group allows only d₁₄ = −d₂₅, which Kleinman's symmetry forbids there. At higher frequencies d₁₄ needn't be zero.", "The remaining notes are on the crystal's structure and ground state.", "The gap in r²SCAN is typically 20 to 30% too narrow, by our tests."], "caution": "Some of these results are doubtful; see the notes after them.", "values": {"powder_d_pm_per_V": 0.0, "largest_d_with_pump_and_harmonic_polarised_alike_pm_per_V": 0.0}, "structure": {"cell": {"a": 4.967, "c": 7.152}, "sites": [["Se", "4a", 0.0624, 0.0624, 0], ["O", "8b", 0.1452, 0.253, 0.183]], "relaxed_in": "r²SCAN", "starting_structure": "a calculated one from the Alexandria database"}, "ground_state": {"method": "r²SCAN", "program": "dft", "energy_above_hull_meV_per_atom": 57, "magnetic_order": "none"}, "repeats": [{"of": "the static χ⁽²⁾", "report": ["Static χ⁽²⁾: zero, since the crystal's rotations forbid it at low frequency."]}], "notes_on_the_results": {"notes": ["A vibration at Γ is imaginary, at 87i cm⁻¹, so in r²SCAN the crystal would distort, unless zero-point motion or heat holds it. The values are for the structure as it stands.", "The remaining notes are on the crystal's structure and ground state.", "The crystal lies 57 meV per atom above another structure of this formula, a measured one (COD 9008418) in space group P4_2/mbc, whose strongest bonds, judged by their lengths, form chains."]}}